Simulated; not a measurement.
{"formula": "CuHfF6", "space_group": "Fm-3m", "property": "band gap and magnetic moments under pressure", "method": {"name": "r²SCAN, from cells of slightly less and more volume with the shape and atoms relaxed, at 0 K", "program": "dft", "known_error": "In our tests of r²SCAN on nine mostly stiff crystals without moments, the gap's dE/d ln V was on average 1.0 eV from the measured one and its dE/dP 7 meV per GPa, though a soft crystal's error per GPa can be many times that, and those tests say nothing of a magnet's slopes."}, "notes": ["The slopes leave out spin–orbit coupling, which can change them.", "The remaining notes are on the crystal's structure and ground state.", "r²SCAN can choose the wrong magnetic order, or give one to a crystal that really has none."], "caution": "Some of these results are doubtful; see the notes after them.", "values": {"gap_slope_with_pressure_meV_per_GPa": -18.1, "gap_slope_with_log_volume_eV": 1.6, "least_direct_gap_slope_with_log_volume_eV": 1.35, "log_moment_slope_with_log_volume": -0.02, "hydrostatic_bulk_modulus_GPa": 88.3}, "structure": {"cell": {"a": 8.013}, "sites": [["Cu", "4a", 0, 0, 0], ["Hf", "4b", 0.5, 0.5, 0.5], ["F", "24e", 0.2504, 0, 0]], "relaxed_in": "r²SCAN", "starting_structure": "a calculated one from the Open Quantum Materials Database"}, "ground_state": {"method": "r²SCAN", "program": "dft", "energy_above_hull_meV_per_atom": 49, "band_gap_eV": 0.85, "band_gap_with_spin_orbit_eV": 0.84, "magnetic_order": "ferromagnetic", "kind_of_order_is_decided_in_this_method": false}, "notes_on_the_results": {"notes": ["With 2% less and more volume (steps of 0.02 in ln V), and the shape and atoms relaxed, in the same magnetic order, the pressure changes by +1.87 and −1.66 GPa, which is a bulk modulus of 88.3 GPa.", "The r²SCAN gap changes by −33 meV when squeezed and by +31 meV when stretched, so dE/d ln V is 1.60 eV and dE/dP is −18.1 meV per GPa.", "The least direct gap changes by −27 meV when squeezed and by +27 meV when stretched, so its dE/d ln V is 1.35 eV and its dE/dP is −15.3 meV per GPa.", "The integral of the spin density's size, which is 0.13 μB per atom, changes by +0.04% when squeezed and by −0.04% when stretched, so d ln m/d ln V is −0.02. The net moment doesn't change.", "Its elastic constants didn't settle whether the structure is mechanically stable, and these results are for it with its symmetry kept.", "The remaining notes are on the crystal's structure and ground state.", "Another structure of this formula, one built by analogy in space group R-3, lies 7 meV per atom below the crystal.", "The magnetic order is undecided, since the lowest states are too close to rank with confidence.", "A distortion to a lower symmetry strains the crystal by up to 2.5% and shifts atoms by up to 0.07 Å, which is averaged out in the structure that is given.", "Without a U, the gap in r²SCAN of a compound with moments on an open d shell can be several times too narrow."]}, "run_times": {"this_property": ["r²SCAN relaxation in a fixed cell, 5 runs (8 atoms, 7×7×7 k-mesh, spin-polarised): from 7 s (1 step) to 13 s (4 steps) on 16 vCPUs (AMD EPYC), summing to 50 s.", "r²SCAN single point with band energies, 3 runs (8 atoms, 7×7×7 k-mesh, spin-polarised): from 16 s (bands at 31 k-points) to 18 s (bands at 39 k-points) on 4 vCPUs (AMD EPYC), summing to 50 s.", "Together these used 17 vCPU-minutes."]}}